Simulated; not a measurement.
{"formula": "KSn5Br11", "space_group": "C2/m", "property": "orbital make-up of the electronic states", "method": {"name": "r²SCAN+rVV10, with Löwdin's projections of the states", "program": "our DFT code", "known_error": "In our tests on 61 crystals, our DFT code and VASP agreed within 0.05 eV on a centre and 1 point on a share nine times in ten, but another choice of orbitals often changes a share by 10 to 60% of itself, and typically moves a centre by 0.1 eV, or by 0.3 for an early metal's d and 0.7 for a metal's p."}, "notes": ["Our DFT code projects the states on free atoms' orbitals, made orthogonal by Löwdin's method, and our own script averages over energy, so counts and shares are approximate.", "A shell's centre is the mean energy of the middle 80% of its filled states, over all its element's atoms, and its marks are the means around their 10% and 90% points. Its count includes its share of the bonds, so a formally empty shell has one too.", "Energies are from the valence-band top, and states are counted down to −17 eV. A shell may have gaps between its marks, so its centre is a mean and needn't be a level. Weight in a distant band can pull a mark far out, and the centre too.", "The shares of the highest filled and the lowest empty state are means over any states that are degenerate with them. Those within 0.3 eV can differ, since a flatter band nearby can outweigh that state.", "The rest of the states lies in shells that aren't named, such as most elements' outer s, or in no orbital, as between the atoms. Most metals' empty p shells aren't projected on, so their neighbours' counts and shares take in part of that weight.", "These states are calculated without spin–orbit coupling, which would split Br 4p and Sn 5p.", "The remaining notes are on the crystal's structure and ground state.", "The gap of a halide in r²SCAN+rVV10 is typically 25 to 35% too narrow, by our tests."], "caution": "The crystal's structure or ground state is in some doubt; see the notes after the results.", "structure": {"cell": {"a": 12.766, "b": 13.507, "c": 7.01, "beta": 111.1}, "sites": [["K", "2a", 0, 0, 0], ["Sn", "2b", 0, 0.5, 0], ["Sn", "8j", 0.1995, 0.17, 0.7132], ["Br", "2c", 0, 0, 0.5], ["Br", "4i", 0.3128, 0, 0.6002], ["Br", "8j", 0.1149, 0.2207, 0.2832], ["Br", "8j", 0.1477, 0.3685, -0.1411]], "relaxed_in": "r²SCAN+rVV10", "starting_structure": "a calculated one from the Alexandria database"}, "values": {"filled_shells": {"K 3p": {"electrons_per_atom": 6.0, "centre_eV": -13.74, "lower_mark_eV": -13.8, "upper_mark_eV": -13.6}, "Sn 5s": {"electrons_per_atom": 1.9, "centre_eV": -5.12, "lower_mark_eV": -7.4, "upper_mark_eV": -0.4}, "Sn 5p": {"electrons_per_atom": 1.5, "centre_eV": null, "lower_mark_eV": null, "upper_mark_eV": -1.7}, "Br 4p": {"electrons_per_atom": 5.4, "centre_eV": -2.31, "lower_mark_eV": -4.3, "upper_mark_eV": -0.8}}, "shares_within_0.3_eV_of_the_valence_band_top_percent": {"Br 4p": 71, "Sn 5s": 26, "Sn 5p": 2, "the rest": 1}, "shares_within_0.3_eV_of_the_conduction_band_bottom_percent": {"Sn 5p": 72, "Br 4p": 13, "Sn 5s": 3, "the rest": 12}, "shares_of_the_highest_filled_state_percent": {"Br 4p": 69, "Sn 5s": 28, "Sn 5p": 1, "the rest": 1}, "shares_of_the_lowest_empty_state_percent": {"Sn 5p": 78, "Br 4p": 10, "Sn 5s": 3, "the rest": 10}}, "ground_state": {"method": "r²SCAN+rVV10", "program": "our DFT code", "energy_above_hull_meV_per_atom": 74, "magnetic_order": "none"}, "notes_on_the_results": {"notes": ["Part of Sn 5p lies far down, among the s bands, which pull its lower mark down to −14.3 eV, and can pull its centre too, which comes out at −4.23 eV, so neither is given as a value.", "The highest energy at which K 3p holds most of the states is −13.61 eV, and the next band begins 6.60 eV above that.", "The remaining notes are on the crystal's structure and ground state.", "The crystal's relaxation moved far from the starting structure."]}, "run_times": {"this_property": ["Our DFT code, r²SCAN+rVV10 single point with density of states (17 atoms, 36 k-points, 441-point k-mesh for the density of states): 73 s on 16 vCPUs (Intel Xeon)."]}}